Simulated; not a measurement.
{"formula": "Ca6Mg23", "space_group": "Fm-3m", "property": "electric field gradients and quadrupole couplings", "method": {"name": "r²SCAN", "program": "dft", "known_error": "In our tests on 74 crystals, 83 quadrupole couplings of various elements lay typically 10% from the measured ones, and within 25% four times in five, though small ones can be far off."}, "notes": ["The gradients are for atoms at rest. Vzz is the tensor's principal value of largest size. A coupling is the size of eQVzz/h, for the isotope's tabulated quadrupole moment Q (Stone, IAEA, INDC(NDS)-0833, 2021). A site's number counts its element's sites in the structure's order."], "caution": "Some of these results are doubtful; see the notes after them.", "values": {"sites": {"Ca": {"Vzz_1e21_V_per_m2": 1.46, "asymmetry": 0.0, "isotope": "43Ca", "quadrupole_coupling_size_MHz": 1.44, "highest_NQR_line_MHz": 0.308}, "Mg1": {"Vzz_1e21_V_per_m2": 0.0}, "Mg2": {"Vzz_1e21_V_per_m2": -0.46, "asymmetry": 0.52, "Vzz_axis": "along ⟨100⟩", "isotope": "25Mg", "quadrupole_coupling_size_MHz": 2.23, "highest_NQR_line_MHz": 0.637}, "Mg3": {"Vzz_1e21_V_per_m2": -0.24, "asymmetry": 0.0, "Vzz_axis": "along ⟨111⟩ (towards a neighbouring Mg)", "isotope": "25Mg", "quadrupole_coupling_size_MHz": 1.15, "highest_NQR_line_MHz": 0.345}, "Mg4": {"Vzz_1e21_V_per_m2": 0.22, "asymmetry": 0.0, "Vzz_axis": "along ⟨111⟩", "isotope": "25Mg", "quadrupole_coupling_size_MHz": 1.08, "highest_NQR_line_MHz": 0.324}}}, "structure": {"cell": {"a": 14.551}, "sites": [["Ca", "24e", 0.2968, 0, 0], ["Mg", "4a", 0, 0, 0], ["Mg", "24d", 0, 0.25, 0.25], ["Mg", "32f", 0.1209, 0.1209, 0.1209], ["Mg", "32f", 0.3277, 0.3277, 0.3277]], "relaxed_in": "r²SCAN", "starting_structure": "a calculated one from the Alexandria database"}, "ground_state": {"method": "r²SCAN", "program": "dft", "energy_above_hull_meV_per_atom": 6, "magnetic_order": "none"}, "notes_on_the_results": {"notes": ["At Mg3, a coarser mesh of k-points changes the gradient by 9%.", "At Mg4, a coarser mesh of k-points changes the gradient by 14%.", "At Ca, a coarser mesh of k-points may change the gradient by up to a quarter, or by 0.04 × 10²¹ V/m² where it is small."]}, "run_times": {"this_property": ["r²SCAN single point with electric field gradients (29 atoms, 5×5×5 k-mesh): 10 s on 16 vCPUs (AMD EPYC).", "r²SCAN single point with electric field gradients (29 atoms, 4×4×4 k-mesh): 15 s on 4 vCPUs (AMD EPYC).", "Together these used 3.7 vCPU-minutes."]}}